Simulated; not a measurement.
{"step": "MoBr4* + SiH3* → MoBr3* + SiH3Br*", "face": "hexagonal MoSi₂(10-11)", "about": "Part of a network of reactions for the thermal atomic layer deposition of MoSi2 on itself. The slab was cut from the crystal at rev-vdW-DF2's lattice (a = 4.612, c = 6.600 Å), and is 6.8 Å thick, with its lowest 45% of atoms held and Si outermost. In rev-vdW-DF2 it had the lowest surface energy, by only 0.7%, of 24 endings of 6 low-index faces that aren't polar, each in its smallest cell, at chemical potentials midway between those of the film's equilibria with its two neighbouring solids. In rev-vdW-DF2's tests of this slab with Cl, CO and an adatom, a finer k-mesh than the energies' moved an energy of adsorption by up to 0.02 eV (1.5%), a wider cell (where the site was the same) by 0.02 eV (1.3%), and more held layers by 0.03 eV (2.0%), where the percentages are of those energies' mean size. The solid MoSi2 of a cycle's reactions is the usual form, against which this one's static energy is +0.028 eV an atom in rev-vdW-DF2. The film is taken to be this form of the crystal, though it may grow in another, or be amorphous.", "method": "Plane-wave PAW DFT in our DFT code. rev-vdW-DF2 made the structures and vibrations, from starts that learned potentials proposed, and r²SCAN+rVV10, optB88-vdW and RPBE are single points on those structures. optB88-vdW is close kin to rev-vdW-DF2, so their agreement shows little, and RPBE has no dispersion, so it binds large fragments too weakly. A star marks what is adsorbed. Each fragment is alone in its cell on a clean face, where a film that grows is crowded and rough. Energies are electronic, with no zero-point energy unless they say so. The slab is Mo18Si42, with its lowest 27 atoms held, in a cell of 1.07 nm² by 22.5 Å, with a dipole correction. Its k-mesh is 2×2 shifted for structures and 3×3 for energies, which are extrapolated from a Gaussian smearing of 0.2 eV. Each energy had a search for lower electronic states. rev-vdW-DF2's also tested for a magnet, and the other methods have spin only where it found one. Wavenumbers are with the slab held still, so by the reduced mass the stretch of a bond to one of its atoms is too low, by up to about half where that atom is much the lighter. Reactants and products are each at their lowest found, and apart, from runs that aren't among those timed here. For a metal complex that any cycle doses, a whole silane, H2, O2, O3 and N2O, that is only among the forms in which it lands from the gas. Atoms count as bonded within 1.22 times the sum of their covalent radii plus 0.1 Å, and hollows of different stacking aren't told apart.", "search": "The learned potential PET-MAD began 36 scans and 80 guesses with the bonds half made, and refined the lowest. Another learned potential climbed from 32 copies of the lowest tops. DFT tried 1 of the lowest paths, and a lower one may exist. Moves between sites and conformers are taken to be faster than the step. One calculator jumped between all these structures, which is the likely cause of any warning on its trajectory's energy.", "known_errors": ["Against 15 barriers of small molecules on Ru, Rh, Ir and NiAl, derived from measurements (three are those of functionals that match molecular beams, one of them RPBE), the mean absolute error was 0.41 eV (46% of the mean size) in rev-vdW-DF2, 0.50 (55%) in r²SCAN+rVV10, 0.35 (39%) in optB88-vdW and 0.16 (18%) in RPBE. On average rev-vdW-DF2 put the 7 from the gas 0.56 eV (77%) too low, the 5 splittings on the surface 0.29 eV (31%) too low and the 3 recombinations 0.28 eV (22%) too high. In rev-vdW-DF2, 29 differences between them of over 0.2 eV (0.87 on average) were 58% off, and 86% had the right sign. So rev-vdW-DF2 missed our pass mark (0.2 eV and 25%, with differences under 50% off and 85% right in sign). RPBE met it. Trends between faces are barely tested. No measured case had a halogen, a precursor or a large ligand, or was on Mo or a silicide.", "In all 26 whole reactions that were checked against tabulated enthalpies (of metal halides, carbonyls and RuO₄), all four methods put the way from the gaseous precursor to the film too far uphill, by a mean 1.6 to 1.9 eV a molecule (47% to 57% of the mean size). Their spread doesn't show this error, and how it's shared among the steps is unknown.", "A random 162 steps were searched again on PET-MAD alone, about three times as hard and from another seed. In rev-vdW-DF2 its top was over 0.1 eV lower (about 14% of a typical barrier) in 24, and that much higher in 11. Only 10 of the lower ones were converged saddles that lead to the products, and those were at most 0.5 eV lower.", "As a test of the program alone, VASP made r²SCAN+rVV10 single points on the same structures for 1099 steps of smaller fragments without spin. Its barriers differed from our DFT code's by a mean 0.004 eV (0.6% of their mean size), and by at most 0.03."], "outcome": "On the lowest proposed path DFT couldn't converge this step's saddle, so the barrier is only an estimate, which may be too high or too low. The top is no stationary point: DFT relaxed it with its reacting coordinates held where PET-MAD's path was highest, and with springs on any other bond within the adsorbate that was about to part. Its distances from the slab were held too, as a first relaxation slid away from that point or was otherwise unsound. ", "reaction_energy_eV": {"rev-vdW-DF2": 0.57, "r²SCAN+rVV10": 0.76, "optB88-vdW": 0.35, "RPBE": 0.13, "range": "0.63 eV, 139% of their mean size (0.41 eV without RPBE)", "signs": "agree"}, "in_rev-vdW-DF2": {"apart": {"MoBr4*": "Mo to 1 Mo and 3 Si; Br to 1 Mo; Br to 2 Si (×2)", "SiH3*": "Si to 1 Mo and 1 Si; H to 1 Mo", "MoBr3*": "Mo to 2 Mo and 3 Si; Br to 1 Mo and 2 Si; Br to 1 Si", "SiH3Br*": "no bond to the slab"}, "at_the_top": {"bonds_to_the_slab_Å": {"Mo1–Si(s)": [2.31, 2.33, 2.44], "Mo1–Mo(s)": [2.9, 3.42], "Br2–Si(s)": [2.69], "Br3–Si(s)": [2.34], "Br4–Si(s)": [2.43], "Si6–Si(s)": [2.35], "H9–Si(s)": [1.65]}, "own_bonds_Å": {"Mo1–Br3": 3.04, "Mo1–Br4": 3.04, "Mo1–Br5": 2.48, "Br2–Si6": 2.37, "Si6–H7": 1.49, "Si6–H8": 1.49, "Si6–H9": 1.78}, "bader_charge_e": -1.64, "bader_charges_e": {"Mo1": 0.4, "Br2": -0.58, "Br3": -0.56, "Br4": -0.52, "Br5": -0.49, "Si6": 1.94, "H7": -0.61, "H8": -0.61, "H9": -0.61}, "work_function_eV": {"clean": 5.07, "with_it": 5.15}, "d_band_centre_of_the_bonded_atoms_when_clean_eV": -0.2, "largest_move_of_a_slab_atom_Å": 0.43, "wavenumbers_cm-1": "21 31 45 47 48 57 65 87 90 111 127 147 172 176 229 257 286 292 421 545 639 764 821 836 1375 2149 2181"}}, "notes": ["SiH3Br* is taken as it lands from the gas, with no full bond from its Si to the slab. A form with one may be much lower, and may be the one in which it lands on another face.", "Past the top further bonds part, to give MoBr2* + SiH2Br* + Br* + H*, so the path doesn't end at the equation's products, and any backward rate follows only from detailed balance."], "doubts": ["Some of these results are doubtful; see the notes after them."], "notes_on_the_results": {"doubts": ["MoBr4* moves an atom of the slab by 1.02 Å, so it doesn't simply lie on the face as that was cut.", "MoBr3* moves an atom of the slab by 1.16 Å, so it doesn't simply lie on the face as that was cut."]}, "run_times": ["a search for a fragment's poses with the learned potential PET-MAD (65 atoms): 690 s on 16 vCPUs (AMD EPYC).", "a search for a step's saddles with the learned potential PET-MAD (69 atoms): 4,779 s on 16 vCPUs (Intel Xeon).", "rev-vdW-DF2 search for a saddle and its ends in our DFT code, with the learned potential PET-MAD choosing the steps (69 atoms): 1,762 s on 16 vCPUs (AMD EPYC).", "rev-vdW-DF2 relaxation of a slab in our DFT code (60 atoms): 35 s on 16 vCPUs (Intel Xeon).", "rev-vdW-DF2 single point on a slab in our DFT code, with a search for lower electronic states, 3 runs (60 to 69 atoms): 17 to 202 s each on 16 vCPUs (AMD EPYC).", "r²SCAN+rVV10 single point on a slab in our DFT code, with a search for lower electronic states, 2 runs (60 to 69 atoms): 54 to 61 s each on 16 vCPUs (AMD EPYC).", "optB88-vdW single point on a slab in our DFT code, with a search for lower electronic states, 2 runs (60 to 69 atoms): 33 to 101 s each on 16 vCPUs (AMD EPYC, Intel Xeon).", "RPBE single point on a slab in our DFT code, with a search for lower electronic states, 2 runs (60 to 69 atoms): 27 to 34 s each on 16 vCPUs (AMD EPYC, Intel Xeon).", "searches for saddles and their ends with a learned potential, and not DFT (69 atoms): 26 s on one shared H100.", "rev-vdW-DF2 relaxation of a held top in our DFT code, with the learned potential PET-MAD choosing the steps (69 atoms): 69 s on 16 vCPUs (AMD EPYC).", "rev-vdW-DF2 force constants of an adsorbate by finite differences in our DFT code, 2 runs (69 atoms): 470 to 635 s each on 16 vCPUs (Intel Xeon)."]}